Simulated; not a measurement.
{"formula": "C12H9ClN2O4", "space_group": "P-1", "property": "electric field gradients and quadrupole couplings", "method": {"name": "r²SCAN+rVV10", "program": "dft", "known_error": "In our tests on 74 crystals, 83 quadrupole couplings of various elements lay typically 10% from the measured ones, and within 25% four times in five, though small ones can be far off."}, "notes": ["The gradients are for atoms at rest. Vzz is the tensor's principal value of largest size. A coupling is the size of eQVzz/h, for the isotope's tabulated quadrupole moment Q (Stone, IAEA, INDC(NDS)-0833, 2021). A site's number counts its element's sites in the structure's order.", "Our tests had no ²H, and no ¹⁴N in a molecule. Where water or a CH₃, NH₃ or NH₄ group turns, a measured coupling is an average, and can be far smaller."], "caution": "Some of these results are doubtful; see the notes after them.", "structure": {"cell": {"a": 6.814, "b": 7.717, "c": 11.088, "alpha": 81.92, "beta": 78.97, "gamma": 77.07}, "sites": [["C", "2i", 0.0015, 0.144, 0.2708], ["C", "2i", 0.0589, 0.2167, 0.4676], ["C", "2i", 0.0702, 0.7606, 0.6219], ["C", "2i", 0.1948, 0.0303, 0.2546], ["C", "2i", 0.2456, 0.1044, 0.4508], ["C", "2i", 0.3117, 0.7271, 0.7986], ["C", "2i", 0.3136, 0.0109, 0.3443], ["C", "2i", 0.3102, 0.5035, 0.2389], ["C", "2i", 0.374, 0.6339, 0.6894], ["C", "2i", 0.3726, 0.4076, 0.1332], ["C", "2i", 0.4412, 0.7065, 0.8862], ["C", "2i", 0.4324, 0.4831, 0.3263], ["H", "2i", 0.0062, 0.2894, 0.5483], ["H", "2i", 0.0747, 0.8984, 0.8906], ["H", "2i", 0.1621, 0.5926, 0.2502], ["H", "2i", 0.2477, 0.961, 0.1723], ["H", "2i", 0.2703, 0.4256, 0.0666], ["H", "2i", 0.3423, 0.088, 0.5203], ["H", "2i", 0.3939, 0.7803, 0.9665], ["H", "2i", 0.3866, 0.5516, 0.4093], ["H", "2i", 0.4628, 0.9229, 0.3319], ["O", "2i", -0.0006, 0.165, 0.9229], ["O", "2i", 0.1291, 0.4305, 0.8798], ["O", "2i", 0.2, 0.2258, 0.729], ["O", "2i", 0.3539, 0.1504, 0.9091], ["N", "2i", 0.1248, 0.8328, 0.8126], ["N", "2i", 0.2544, 0.6532, 0.6045], ["Cl", "2i", 0.1731, 0.2442, 0.8599]], "relaxed_in": "r²SCAN+rVV10", "starting_structure": "a measured one from the Crystallography Open Database"}, "values": {"sites": {"C1": {"Vzz_1e21_V_per_m2": -2.96, "asymmetry": 0.58}, "C2": {"Vzz_1e21_V_per_m2": 3.09, "asymmetry": 0.35}, "C3": {"Vzz_1e21_V_per_m2": 2.34, "asymmetry": 0.84}, "C4": {"Vzz_1e21_V_per_m2": 2.57, "asymmetry": 0.53}, "C5": {"Vzz_1e21_V_per_m2": 3.18, "asymmetry": 0.19}, "C6": {"Vzz_1e21_V_per_m2": -3.07, "asymmetry": 0.64}, "C7": {"Vzz_1e21_V_per_m2": 3.79, "asymmetry": 0.14}, "C8": {"Vzz_1e21_V_per_m2": 3.48, "asymmetry": 0.2}, "C9": {"Vzz_1e21_V_per_m2": 2.51, "asymmetry": 0.82}, "C10": {"Vzz_1e21_V_per_m2": 4.15, "asymmetry": 0.16}, "C11": {"Vzz_1e21_V_per_m2": 2.41, "asymmetry": 0.57}, "C12": {"Vzz_1e21_V_per_m2": 3.31, "asymmetry": 0.39}, "H1": {"Vzz_1e21_V_per_m2": 2.87, "asymmetry": 0.05, "isotope": "2H", "quadrupole_coupling_size_MHz": 0.198, "highest_NQR_line_MHz": 0.151}, "H2": {"Vzz_1e21_V_per_m2": 2.91, "asymmetry": 0.19, "isotope": "2H", "quadrupole_coupling_size_MHz": 0.201, "highest_NQR_line_MHz": 0.16}, "H3": {"Vzz_1e21_V_per_m2": 2.84, "asymmetry": 0.06, "isotope": "2H", "quadrupole_coupling_size_MHz": 0.197, "highest_NQR_line_MHz": 0.15}, "H4": {"Vzz_1e21_V_per_m2": 2.84, "asymmetry": 0.08, "isotope": "2H", "quadrupole_coupling_size_MHz": 0.196, "highest_NQR_line_MHz": 0.151}, "H5": {"Vzz_1e21_V_per_m2": 2.74, "asymmetry": 0.03, "isotope": "2H", "quadrupole_coupling_size_MHz": 0.189, "highest_NQR_line_MHz": 0.143}, "H6": {"Vzz_1e21_V_per_m2": 2.9, "asymmetry": 0.05, "isotope": "2H", "quadrupole_coupling_size_MHz": 0.201, "highest_NQR_line_MHz": 0.153}, "H7": {"Vzz_1e21_V_per_m2": 2.85, "asymmetry": 0.08, "isotope": "2H", "quadrupole_coupling_size_MHz": 0.197, "highest_NQR_line_MHz": 0.151}, "H8": {"Vzz_1e21_V_per_m2": 2.69, "asymmetry": 0.07, "isotope": "2H", "quadrupole_coupling_size_MHz": 0.186, "highest_NQR_line_MHz": 0.142}, "H9": {"Vzz_1e21_V_per_m2": 2.74, "asymmetry": 0.06, "isotope": "2H", "quadrupole_coupling_size_MHz": 0.189, "highest_NQR_line_MHz": 0.145}, "O1": {"Vzz_1e21_V_per_m2": 19.9, "asymmetry": 0.01, "isotope": "17O", "quadrupole_coupling_size_MHz": 12.3, "highest_NQR_line_MHz": 3.7}, "O2": {"Vzz_1e21_V_per_m2": 19.3, "asymmetry": 0.01, "isotope": "17O", "quadrupole_coupling_size_MHz": 11.9, "highest_NQR_line_MHz": 3.58}, "O3": {"Vzz_1e21_V_per_m2": 19.6, "asymmetry": 0.01, "isotope": "17O", "quadrupole_coupling_size_MHz": 12.1, "highest_NQR_line_MHz": 3.63}, "O4": {"Vzz_1e21_V_per_m2": 19.4, "asymmetry": 0.01, "isotope": "17O", "quadrupole_coupling_size_MHz": 12.0, "highest_NQR_line_MHz": 3.61}, "N1": {"Vzz_1e21_V_per_m2": 2.25, "asymmetry": 0.89, "isotope": "14N", "quadrupole_coupling_size_MHz": 1.11, "highest_NQR_line_MHz": 1.08}, "N2": {"Vzz_1e21_V_per_m2": -10.6, "asymmetry": 0.49, "isotope": "14N", "quadrupole_coupling_size_MHz": 5.23, "highest_NQR_line_MHz": 4.57}, "Cl": {"Vzz_1e21_V_per_m2": 0.86, "asymmetry": 0.58, "Vzz_axis": "towards a neighbouring O", "isotope": "35Cl", "quadrupole_coupling_size_MHz": 1.7, "highest_NQR_line_MHz": 0.894}}}, "ground_state": {"method": "r²SCAN+rVV10", "program": "dft", "energy_above_hull_meV_per_atom": 531, "magnetic_order": "none"}, "notes_on_the_results": {"notes": ["By Löwdin's projections, Cl's p orbital along the axis of Vzz holds 1.02 electrons, and the two across it 1.01 each on average. These counts move charge from anions to cations, so they compare only between sites with like neighbours, and to about 0.03 electron. In our tests an imbalance of under 0.2 electron followed the gradient poorly.", "Where the asymmetry is near 1, Vzz's sign and axis say little.", "The remaining notes are on the crystal's structure and ground state.", "The crystal's relaxation moved far from the starting structure.", "Its volume ends 7% smaller than in the measured structure from which it began. The calculation leaves out thermal and zero-point expansion.", "In our tests on crystals of molecules, so narrow a gap in r²SCAN+rVV10 was typically 25 to 40% narrower than HSE06's, which may itself be too narrow."]}, "run_times": {"this_property": ["r²SCAN+rVV10 single point with electric field gradients (56 atoms, 72 k-points): 24 s on 16 vCPUs (Intel Xeon).", "r²SCAN+rVV10 single point (56 atoms, 72 k-points): 32 s on 16 vCPUs (AMD EPYC).", "Together these used 15 vCPU-minutes."]}}